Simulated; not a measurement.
{"formula": "VPd4Cu", "space_group": "Pmmm", "property": "electric field gradients and quadrupole couplings", "method": {"name": "r²SCAN", "program": "our DFT code", "known_error": "In our tests on 74 crystals, none a known magnet or with a U, 83 quadrupole couplings lay typically 10% from the measured ones, but small ones can be far off, and in four salts with nearly degenerate d orbitals Fe's Mössbauer splittings were mostly 1.6 to 3 times too large."}, "notes": ["The gradients are for atoms at rest. Vzz is the tensor's principal value of largest size. A coupling is the size of eQVzz/h, for the isotope's tabulated quadrupole moment Q (Stone, IAEA, INDC(NDS)-0833, 2021). A site's number counts its element's sites in the structure's order.", "The gradients are those of the magnetic state, whose order, uneven filling of the orbitals or slight distortion can give a site a gradient or an asymmetry that the structure's symmetry forbids. Where it makes a site's atoms differ, the largest is given. An NQR line leaves out the hyperfine field of that order, which would split it.", "The remaining notes are on the crystal's structure and ground state.", "r²SCAN can give a metal moments that are too large, or that the real one lacks, and can choose the wrong order."], "caution": "Some of these results are doubtful; see the notes after them.", "values": {"sites": {"V": {"Vzz_1e21_V_per_m2": 3.53, "asymmetry": 0.17, "isotope": "51V", "quadrupole_coupling_size_MHz": 4.44, "highest_NQR_line_MHz": 0.949}, "Pd1": {"Vzz_1e21_V_per_m2": 4.24, "asymmetry": 0.33, "isotope": "105Pd", "quadrupole_coupling_size_MHz": 67.7, "highest_NQR_line_MHz": 19.9}, "Pd2": {"Vzz_1e21_V_per_m2": 4.28, "asymmetry": 0.55, "isotope": "105Pd", "quadrupole_coupling_size_MHz": 68.3, "highest_NQR_line_MHz": 19.5}, "Cu": {"Vzz_1e21_V_per_m2": -0.82, "asymmetry": 0.68, "Vzz_axis": "along b", "isotope": "63Cu", "quadrupole_coupling_size_MHz": 4.38, "highest_NQR_line_MHz": 2.35}}}, "structure": {"cell": {"a": 2.74, "b": 3.813, "c": 8.132}, "sites": [["V", "1a", 0, 0, 0], ["Pd", "2q", 0, 0, 0.3362], ["Pd", "2t", 0.5, 0.5, 0.1639], ["Cu", "1h", 0.5, 0.5, 0.5]], "relaxed_in": "r²SCAN", "starting_structure": "a calculated one from the Alexandria database"}, "ground_state": {"method": "r²SCAN", "program": "our DFT code", "energy_above_hull_meV_per_atom": 32, "magnetic_order": "antiferromagnetic"}, "notes_on_the_results": {"notes": ["By Löwdin's projections, Cu's d orbitals hold 9.76 electrons, and dxy + dx²−y² − (dxz + dyz)/2 − dz² is +0.01, with z along the axis of Vzz. These counts move charge from anions to cations, so they compare only between sites with like neighbours, and to about 0.03 electron. A positive imbalance makes Vzz more positive, but uneven p orbitals, which aren't counted, often outweigh it.", "The gradient at Pd1 and Pd2 is what is left of large parts that cancel. In our repeats of gradients over 0.3 × 10²¹ V/m² that passed our other checks, our DFT code's and VASP's sizes differed by over a quarter at 3 of 36 sites of Pd and 12 of 55 of Pt.", "At V, Pd1 and Pd2, a coarser mesh of k-points may change the gradient by up to a quarter, or by 0.04 × 10²¹ V/m² where it is small."]}, "run_times": {"this_property": ["Our DFT code, r²SCAN single point with electric field gradients, 2 runs (12 atoms, spin-polarised): 33 s (486 k-points) and 58 s (1,176 k-points) on 16 vCPUs (AMD EPYC).", "Our DFT code, r²SCAN single point (12 atoms, 768 k-points, spin-polarised): 51 s on 16 vCPUs (AMD EPYC).", "Together these used 38 vCPU-minutes."]}}